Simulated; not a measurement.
{"material": "amorphous SiO₂/largely crystalline HfO₂ with an oxide layer of 50% Nb and 50% Tb", "family": "dipole layers between amorphous silica and largely crystalline hafnia", "design": {"dopant": "Nb", "codopant": "Tb", "share": 50}, "added_cations_1e14_per_cm2": {"Nb": 3.63, "Tb": 3.63}, "method": "Learned potentials made this structure. NEP89 quenched the two films, and PET-MAD relaxed them, and then, with every mass set to 25 u, melted the middle of the stack at 5000 K, held it at 3200 K for 4.5 ps, cooled it to 1400 K in 9 ps and then to 100 K, and relaxed it. r²SCAN in our DFT code at 500 eV (PAW, Γ point, dipole correction) then relaxed it for up to 12 steps, towards 0.12 eV/Å. Atoms tagged 0 stayed where the potentials put them, and those tagged 2 moved as one body. The undoped stacks' and crystalline oxides' values were calculated beforehand in our DFT code, with the same PAW files. A threshold shift is the vacuum step of a blank, which is the same stack with a layer of HfO₂, less this stack's. The learned potential is poor for open 4f shells, so it melted Y in place of Tb, and only the DFT relaxation tells the two apart. There Tb is trivalent, with its 4f electrons held in the core, so their levels are left out of the gap.", "check_against_measurements": "This method missed its check: for six elements, differences between mean shifts were 0.32 V off, where 0.25 was allowed and predicting no change gives 0.44. That supports a large change's direction, and not its size. The other quantities are unchecked. No measured shift was compared for Nb. No measured shift was compared for Tb.", "limits": "There is no silicon channel, gate metal or fixed charge, and the layer was put at the interface by hand. The potentials have no explicit long-range electrostatics. PET-MAD's energies favour large dipoles more than r²SCAN's do, so it probably exaggerates differences between layers. The slab's free faces can set its gap. The melt's height is fixed by an assumed volume for each oxide, which the added thickness mostly repeats.", "note": "This is one small glass. Its step scatters from glass to glass by 0.6 to 1.2 V, depending on the layer, so only the mean of many is a prediction. A state's shares are as our DFT code divides it among the atoms, and another division would give other shares.", "caution": "Some of these results are doubtful; see the notes after them.", "zero_of_the_shifts": "The blank only adds HfO₂ to HfO₂, which should shift nothing, yet its vacuum step lies 0.26 ± 0.05 V from that of the stack with no layer, for an unknown cause. So the zero of these shifts is unsure by about that much, and those from the blank were mostly more negative than the measured ones. This layer's mean shift is negative from the blank and positive from the stack with no layer, so the calculation doesn't show which way it moves a threshold.", "threshold_shift_of_all_cells_V": {"mean": -0.138, "standard_error": 0.072, "cells": 128, "mean_from_the_stack_with_no_layer": 0.127}, "r2SCAN": {"vacuum_step_hafnia_less_silica_eV": -1.616, "slab_gap_eV": 3.302, "highest_filled_state_shares": {"O": 0.95, "Si": 0.03, "Hf": 0.0, "Nb": 0.0, "Tb": 0.03}, "lowest_empty_state_shares": {"O": 0.32, "Si": 0.01, "Hf": 0.03, "Nb": 0.63, "Tb": 0.0}, "threshold_shift_V": 0.445, "largest_force_left_eV_per_angstrom": 0.512, "dopants": {"Nb": {"effective_coordination_number": 4.46, "oxygen_bond_angstrom": 1.892, "share_of_its_oxygens_on_Si": 0.24, "share_of_its_oxygens_on_Hf": 0.59}, "Tb": {"effective_coordination_number": 5.38, "oxygen_bond_angstrom": 2.266, "share_of_its_oxygens_on_Si": 0.24, "share_of_its_oxygens_on_Hf": 0.62}}, "Si_O_Si_bridges": 43, "oxygens_on_one_Si": 10, "O_O_bonds": 0}, "structure_from_the_learned_potentials": {"cell_angstrom": [10.5, 10.5, 29.0], "elements": "O O O O O Si Si O O O O O O O Si O O Si O O O Si Si Si Si O O Si O O O Si O Si O O O O O O O Si O O O Si O Si O O Si Si O O Si O Si O O Si Si O O O Si O Si O O Si O Si Hf Hf Hf Hf Hf O O O O Hf O O Hf O Hf Hf Hf O O O O Hf O Hf O O O O O O O O O O O O O O O Hf Hf O Hf O Hf O O O Hf O Hf O O O O Hf O Hf O Hf Hf Hf O O O O O O O O O Hf O O O Nb O O O O O O Nb Nb O O O Tb Tb O O Tb O Nb O Tb", "tags": "111011110011111000011110100010110000011011011000010000010010110001100001212121212122212122111222111222212211211212212212111122111111212212212211111111111111111111111111", "positions_angstrom": [[2.439, 9.802, 10.448], [2.852, 8.544, 12.712], [2.132, 4.578, 9.917], [6.349, 4.383, 5.577], [6.819, 9.138, 8.834], [1.809, 9.539, 11.9], [1.787, 5.415, 11.272], [5.489, 0.106, 10.722], [3.03, 7.819, 5.929], [0.044, 4.913, 8.307], [10.374, 0.412, 9.692], [6.671, 2.283, 11.979], [9.208, 6.733, 11.794], [6.11, 6.002, 12.989], [0.785, 5.07, 14.049], [4.617, 9.996, 6.097], [5.6, 1.878, 5.583], [1.66, 4.864, 8.364], [2.139, 3.711, 7.331], [1.063, 6.75, 10.706], [7.204, 8.872, 11.446], [2.863, 7.03, 13.289], [2.607, 9.833, 8.826], [7.954, 4.515, 5.841], [6.873, 9.885, 10.255], [3.749, 8.804, 8.278], [10.024, 2.492, 7.263], [2.183, 3.877, 5.71], [3.955, 7.04, 14.497], [4.959, 3.397, 7.656], [7.587, 8.067, 14.504], [9.226, 1.433, 10.27], [3.728, 3.622, 5.28], [8.817, 10.15, 5.977], [9.662, 0.844, 5.245], [1.021, 2.878, 5.115], [1.15, 9.013, 8.276], [3.118, 5.966, 12.092], [6.55, 6.576, 9.257], [2.187, 6.271, 7.768], [1.492, 4.073, 15.098], [5.335, 1.587, 11.34], [5.723, 0.973, 8.056], [9.613, 8.33, 9.689], [3.161, 0.911, 8.481], [6.803, 7.678, 8.128], [1.872, 5.429, 5.302], [10.202, 9.527, 8.76], [5.679, 7.827, 6.959], [4.32, 1.371, 12.591], [5.149, 3.364, 6.028], [10.038, 2.383, 5.635], [9.385, 9.998, 7.478], [8.171, 4.303, 7.456], [5.798, 0.552, 6.474], [4.705, 2.455, 10.109], [9.48, 3.697, 8.204], [8.848, 3.365, 5.095], [7.861, 0.645, 9.99], [4.233, 8.568, 6.764], [10.244, 7.649, 11.041], [9.219, 2.937, 9.612], [7.244, 10.468, 6.094], [8.555, 5.945, 5.324], [9.135, 7.288, 6.044], [1.468, 6.631, 14.072], [4.53, 1.967, 8.561], [8.223, 7.359, 7.403], [0.26, 7.228, 6.221], [1.817, 6.752, 6.257], [8.934, 8.699, 5.242], [8.019, 1.974, 12.883], [0.948, 1.345, 23.469], [3.489, 5.09, 19.199], [3.542, 3.096, 22.384], [8.861, 8.114, 19.483], [8.79, 6.595, 22.361], [5.502, 7.274, 16.413], [2.426, 4.844, 22.088], [3.683, 3.171, 20.231], [7.671, 4.846, 22.076], [1.384, 3.37, 17.032], [4.913, 3.1, 23.858], [7.355, 10.09, 23.894], [6.207, 1.344, 23.48], [6.336, 2.524, 19.541], [3.543, 6.597, 22.381], [7.047, 4.311, 19.932], [8.788, 10.095, 22.36], [2.099, 3.093, 23.905], [8.518, 6.224, 20.278], [0.714, 10.264, 18.572], [5.6, 5.329, 18.906], [6.208, 4.845, 23.478], [10.157, 3.095, 23.836], [0.952, 4.843, 23.471], [6.678, 2.652, 16.597], [9.812, 5.393, 14.63], [3.103, 6.269, 17.585], [4.952, 1.352, 21.899], [4.953, 8.346, 21.897], [7.356, 6.596, 23.892], [2.098, 6.596, 23.898], [6.068, 10.428, 19.479], [7.672, 8.345, 22.073], [10.2, 1.349, 21.879], [3.639, 6.937, 20.211], [8.913, 3.287, 20.246], [10.2, 8.349, 21.881], [5.048, 9.778, 14.254], [3.612, 1.821, 15.109], [6.209, 8.343, 23.476], [3.418, 7.815, 16.484], [7.356, 3.096, 23.894], [0.951, 8.346, 23.468], [3.314, 3.699, 17.54], [3.541, 10.098, 22.38], [4.912, 10.098, 23.852], [10.043, 9.557, 15.632], [2.097, 10.096, 23.902], [10.061, 1.285, 19.555], [8.977, 10.014, 20.196], [4.537, 1.423, 19.788], [3.553, 10.135, 20.291], [10.158, 6.596, 23.835], [4.912, 6.597, 23.857], [7.441, 5.737, 15.778], [5.064, 8.692, 19.776], [1.028, 1.513, 16.402], [6.893, 1.096, 17.94], [10.328, 4.595, 17.327], [10.173, 4.93, 19.386], [8.789, 3.096, 22.361], [6.871, 6.468, 17.688], [2.424, 1.348, 22.086], [10.2, 4.844, 21.883], [3.938, 8.768, 18.142], [2.427, 8.349, 22.088], [4.95, 4.85, 21.898], [6.959, 10.224, 16.438], [10.156, 10.101, 23.834], [7.671, 1.345, 22.083], [7.98, 4.77, 18.232], [4.694, 2.86, 16.374], [5.033, 4.494, 15.182], [8.809, 1.469, 18.063], [0.065, 7.13, 19.278], [3.466, 0.392, 13.979], [0.728, 2.728, 18.922], [4.704, 1.375, 17.777], [1.881, 0.32, 12.908], [2.645, 9.76, 15.501], [8.59, 7.614, 17.508], [0.335, 8.905, 11.925], [6.877, 9.75, 14.664], [5.794, 6.079, 14.746], [6.759, 7.826, 19.221], [0.953, 4.644, 12.457], [1.45, 8.232, 17.078], [8.561, 3.848, 15.995], [7.174, 6.784, 11.25], [7.716, 0.507, 13.619], [1.585, 5.092, 19.542], [1.891, 8.221, 19.286], [8.308, 2.99, 14.058], [0.973, 10.118, 16.578], [9.278, 1.721, 11.874], [9.458, 7.38, 15.497]]}, "structure_after_r2SCAN": {"cell_angstrom": [10.5, 10.5, 29.0], "elements": "O O O O O Si Si O O O O O O O Si O O Si O O O Si Si Si Si O O Si O O O Si O Si O O O O O O O Si O O O Si O Si O O Si Si O O Si O Si O O Si Si O O O Si O Si O O Si O Si Hf Hf Hf Hf Hf O O O O Hf O O Hf O Hf Hf Hf O O O O Hf O Hf O O O O O O O O O O O O O O O Hf Hf O Hf O Hf O O O Hf O Hf O O O O Hf O Hf O Hf Hf Hf O O O O O O O O O Hf O O O Nb O O O O O O Nb Nb O O O Tb Tb O O Tb O Nb O Tb", "tags": "111011110011111000011110100010110000011011011000010000010010110001100001212121212122212122111222111222212211211212212212111122111111212212212211111111111111111111111111", "positions_angstrom": [[2.489, 9.885, 10.364], [2.899, 8.624, 12.575], [2.16, 4.565, 9.883], [6.349, 4.383, 5.577], [6.802, 9.123, 8.864], [1.875, 9.649, 11.813], [1.868, 5.401, 11.234], [5.489, 0.198, 10.706], [3.03, 7.819, 5.929], [0.044, 4.913, 8.307], [10.404, 0.415, 9.655], [6.746, 2.353, 11.837], [9.281, 6.982, 12.102], [6.151, 5.86, 12.702], [1.098, 4.988, 14.048], [4.617, 9.996, 6.097], [5.6, 1.878, 5.583], [1.66, 4.864, 8.364], [2.139, 3.711, 7.331], [0.968, 6.671, 10.751], [7.184, 8.996, 11.484], [2.996, 7.103, 13.105], [2.613, 9.87, 8.758], [7.954, 4.515, 5.841], [6.85, 9.949, 10.24], [3.749, 8.804, 8.278], [10.024, 2.492, 7.263], [2.183, 3.877, 5.71], [4.166, 7.149, 14.211], [4.959, 3.397, 7.656], [7.361, 7.983, 14.077], [9.253, 1.429, 10.22], [3.728, 3.622, 5.28], [8.817, 10.15, 5.977], [9.662, 0.844, 5.245], [1.021, 2.878, 5.115], [1.15, 9.013, 8.276], [3.22, 6.068, 11.885], [6.583, 6.557, 9.237], [2.187, 6.271, 7.768], [1.843, 4.053, 15.098], [5.356, 1.7, 11.295], [5.723, 0.973, 8.056], [9.621, 8.329, 9.75], [3.156, 0.94, 8.391], [6.803, 7.678, 8.128], [1.872, 5.429, 5.302], [10.202, 9.527, 8.76], [5.679, 7.827, 6.959], [4.378, 1.577, 12.576], [5.149, 3.364, 6.028], [10.038, 2.383, 5.635], [9.385, 9.998, 7.478], [8.171, 4.303, 7.456], [5.798, 0.552, 6.474], [4.684, 2.511, 10.056], [9.48, 3.697, 8.204], [8.848, 3.365, 5.095], [7.889, 0.647, 9.918], [4.233, 8.568, 6.764], [10.295, 7.721, 11.129], [9.224, 2.944, 9.603], [7.244, 10.468, 6.094], [8.555, 5.945, 5.324], [9.135, 7.288, 6.044], [1.677, 6.607, 13.96], [4.523, 1.984, 8.529], [8.223, 7.359, 7.403], [0.26, 7.228, 6.221], [1.817, 6.752, 6.257], [8.934, 8.699, 5.242], [8.074, 2.042, 12.765], [1.1, 1.544, 23.086], [3.648, 5.219, 18.87], [3.695, 3.294, 22.001], [9.288, 8.385, 18.896], [8.943, 6.794, 21.978], [5.703, 7.332, 16.141], [2.578, 5.042, 21.706], [3.908, 3.355, 19.918], [7.824, 5.044, 21.694], [1.63, 3.104, 16.969], [5.066, 3.298, 23.475], [7.508, 10.288, 23.511], [6.36, 1.542, 23.098], [6.466, 2.698, 19.125], [3.696, 6.795, 21.999], [7.181, 4.45, 19.552], [8.941, 10.293, 21.977], [2.252, 3.291, 23.522], [8.728, 6.535, 19.862], [0.234, 9.916, 18.145], [5.821, 5.597, 18.632], [6.36, 5.043, 23.095], [10.31, 3.293, 23.453], [1.104, 5.041, 23.088], [6.792, 2.669, 16.259], [10.1, 5.231, 14.577], [3.279, 6.294, 17.228], [5.105, 1.55, 21.516], [5.106, 8.544, 21.514], [7.509, 6.794, 23.509], [2.251, 6.794, 23.515], [6.204, 10.628, 19.233], [7.824, 8.543, 21.69], [10.352, 1.547, 21.496], [3.749, 7.058, 19.871], [9.152, 3.428, 19.86], [10.353, 8.548, 21.498], [5.064, 9.969, 14.143], [3.466, 1.919, 15.084], [6.362, 8.541, 23.093], [3.628, 7.879, 16.216], [7.508, 3.295, 23.511], [1.104, 8.545, 23.086], [3.572, 3.708, 17.347], [3.693, 10.297, 21.998], [5.064, 10.297, 23.47], [10.152, 9.354, 15.051], [2.25, 10.294, 23.519], [10.09, 1.398, 19.205], [9.015, 10.242, 19.856], [4.624, 1.58, 19.398], [3.689, 10.265, 19.904], [10.311, 6.795, 23.452], [5.064, 6.795, 23.474], [7.634, 5.76, 15.43], [5.375, 8.839, 19.426], [0.985, 1.353, 16.097], [7.028, 1.152, 17.596], [10.518, 4.157, 17.308], [10.341, 5.192, 19.135], [8.942, 3.294, 21.978], [7.174, 6.657, 17.345], [2.577, 1.546, 21.703], [10.353, 5.042, 21.5], [4.207, 8.839, 17.843], [2.58, 8.547, 21.705], [5.103, 5.048, 21.515], [7.121, 10.178, 16.174], [10.308, 10.299, 23.452], [7.824, 1.543, 21.7], [8.177, 4.917, 17.905], [4.826, 2.948, 16.068], [5.131, 4.592, 14.973], [8.919, 1.754, 17.642], [0.439, 7.197, 19.03], [3.436, 0.544, 13.894], [1.392, 1.954, 18.674], [4.882, 1.387, 17.425], [1.922, 0.473, 12.74], [2.682, 9.757, 15.19], [8.952, 7.629, 17.002], [0.413, 9.007, 11.893], [6.874, 9.751, 14.404], [5.959, 6.12, 14.464], [7.11, 8.177, 18.717], [1.203, 4.553, 12.453], [1.736, 8.353, 16.899], [8.764, 3.766, 15.887], [7.244, 6.898, 11.21], [7.737, 0.596, 13.513], [1.735, 4.806, 19.115], [2.169, 8.528, 19.069], [8.384, 3.111, 13.866], [0.898, 9.974, 16.2], [9.345, 1.693, 11.808], [9.406, 7.275, 14.65]]}, "notes_on_the_results": {"known_limit": "Where our DFT code holds a lanthanide's 4f shell in the core, it uses pslibrary's PAW files with an added f projector. That projector was set by agreement with VASP, so a repeat in VASP isn't wholly independent. "}, "run_times": ["melt and quench of 2 cells with the learned potential PET-MAD, 64 runs (168 atoms): 2,110 to 5,756 s each on 4 vCPUs (AMD EPYC, Intel Xeon).", "r²SCAN relaxation in our DFT code, 128 runs (168 atoms): 141 to 1,227 s each on 16 vCPUs (AMD EPYC, Intel Xeon).", "HSE06 single point in our DFT code, 4 runs (168 atoms): 643 to 1,823 s each on 16 vCPUs (AMD EPYC, Intel Xeon)."]}